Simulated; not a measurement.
{"formula": "Mo(PO4)F", "space_group": "C2/m", "property": "a calculation that gave no result", "of": {"calculation": "magnetocrystalline anisotropy", "settings": {"functional": "r2SCAN", "self-consistent": false}}, "method": {"name": "magnetocrystalline anisotropy, for the crystal as relaxed in r²SCAN+U (U = 2.7 eV on Mo)", "program": "dft"}, "notes": ["The remaining notes are on the crystal's structure and ground state.", "The gap in r²SCAN+U may be too narrow, but a U on Mo or W can also open a gap in a crystal that is really a metal.", "r²SCAN+U can choose the wrong magnetic order, or give one to a crystal that really has none."], "caution": "The crystal's structure or ground state is in some doubt; see the notes after the results.", "structure": {"cell": {"a": 8.286, "b": 6.354, "c": 7.863, "beta": 117.68}, "sites": [["Mo", "4i", 0.1833, 0, 0.2117], ["P", "4i", 0.3654, 0, 0.6941], ["O", "4i", 0.2188, 0, 0.4859], ["O", "4i", 0.444, 0, 0.2939], ["O", "8j", 0.1537, 0.3075, 0.1986], ["F", "4i", 0.0956, 0, 0.9131]], "relaxed_in": "r²SCAN+U (U = 2.7 eV on Mo)", "starting_structure": "a calculated one from the Alexandria database"}, "ground_state": {"method": "r²SCAN+U", "program": "dft", "energy_above_hull_meV_per_atom": 26, "magnetic_order": "antiferromagnetic"}, "notes_on_the_results": {"notes": ["The anisotropy is not settled, since second variation couldn't be solved, and self-consistent runs alone aren't made for an order of so low a symmetry. The finest k-mesh has 98 points, with a smearing of 0.05 eV.", "The remaining notes are on the crystal's structure and ground state.", "A U works against bonds between atoms of Mo or W, and favours moments in their place. In this crystal, atoms of Mo or W have moments, and their polyhedra share edges or faces. Not all such neighbours really bond. But if these do, their moments, their couplings and the gap may be false, and a form with shorter bonds may be more stable. An oxide may also seem much more stable than it is: of 36 with such moments, the U lowered the energy above the hull in 28, and by over 100 meV per atom in 11."]}, "run_times": {"this_calculation": ["r²SCAN single point with force-theorem magnetic anisotropy, stopped by an error (14 atoms, 63 k-points, spin-polarised): 38 s on 16 vCPUs (AMD EPYC).", "r²SCAN single point, 2 runs (14 atoms, spin-polarised): 41 s (63 k-points) and 60 s (98 k-points) on 4 vCPUs (AMD EPYC).", "pymatgen, Ewald sums of magnetic dipoles: 1 s on 4 vCPUs (AMD EPYC).", "Together these used 17 vCPU-minutes."]}}